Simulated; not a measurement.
{"material": "CaCu2Ge2", "structure_type": "space group I4/mmm", "space_group": "I4/mmm (139)", "method": "Plane-wave PAW DFT, on a perfect, fully ordered crystal. r²SCAN, PBEsol and RPBE each relaxed it at 0 K within its space group, and searched its primitive cell for a lower electronic or magnetic state. Each keeps its own lattice. The main method is r²SCAN, whose lattice and moments any further method takes, with no such search. Spin–orbit coupling is left out unless it's named. The linearised Boltzmann equation was solved with harmonic phonons and their couplings from density-functional perturbation theory. It leaves out thermal expansion, anharmonicity, defects, and scattering by other electrons or by spins. A mean resistivity is that of the mean conductivity. A mean free path is the Fermi surface's ρλ over the resistivity, unless it's weighted by the current.", "lab_check": "This method missed its lab check. At room temperature the main method differed from the measured phonon-limited resistivities of 10 compounds by a factor of 1.6 on average (7 too low). Studies of one compound can differ by 70%. It differed from 16 less certain values, most of which include defects' resistance, by a factor of 1.9 on average (15 too low).", "conventional_cell_by_method": {"r²SCAN": {"a_A": 4.1166, "c_A": 10.1636}, "PBEsol": {"a_A": 4.0915, "c_A": 10.1002}, "RPBE": {"a_A": 4.2177, "c_A": 10.3539}}, "primitive_cell_in_r²SCAN": {"vectors_A": [[-2.0583, 2.0583, 5.0818], [2.0583, -2.0583, 5.0818], [2.0583, 2.0583, -5.0818]], "fractional_sites": [["Ca", 0.0, 0.0, 0.0], ["Cu", 0.75, 0.25, 0.5], ["Cu", 0.25, 0.75, 0.5], ["Ge", 0.3777, 0.3777, 0.0], ["Ge", 0.6223, 0.6223, 0.0]]}, "by_method": {"r²SCAN": {"resistivity_uohm_cm": {"295 K": {"along a": 11.9, "along c": 7.17, "mean": 9.75}, "373 K": {"along a": 15.3, "along c": 9.24, "mean": 12.6}, "673 K": {"along a": 28.3, "along c": 17.2, "mean": 23.3}}, "at_295_K": {"mean_free_path_nm": {"along a": 12.3, "along c": 13.4}, "current_weighted_mean_free_path_nm": {"along a": 12.9, "along c": 13.5}}, "on_the_0_K_Fermi_surface": {"electron_phonon_coupling": 0.308, "transport_coupling": {"along a": 0.316, "along c": 0.305}, "log_mean_phonon_meV": 14.6, "squared_plasma_energy_eV2": {"along a": 29.9, "along c": 48.0}}}, "PBEsol": {"resistivity_uohm_cm": {"295 K": {"along a": 12.1, "along c": 6.89, "mean": 9.67}, "373 K": {"along a": 15.6, "along c": 8.87, "mean": 12.4}, "673 K": {"along a": 28.7, "along c": 16.5, "mean": 23.1}}, "at_295_K": {"mean_free_path_nm": {"along a": 11.9, "along c": 13.4}, "current_weighted_mean_free_path_nm": {"along a": 12.5, "along c": 13.5}}, "on_the_0_K_Fermi_surface": {"electron_phonon_coupling": 0.309, "transport_coupling": {"along a": 0.318, "along c": 0.304}, "log_mean_phonon_meV": 13.7, "squared_plasma_energy_eV2": {"along a": 29.6, "along c": 49.9}}}, "RPBE": {"resistivity_uohm_cm": {"295 K": {"along a": 14.3, "along c": 7.55, "mean": 11.0}, "373 K": {"along a": 18.4, "along c": 9.7, "mean": 14.2}, "673 K": {"along a": 33.8, "along c": 18.0, "mean": 26.2}}, "at_295_K": {"mean_free_path_nm": {"along a": 10.8, "along c": 12.6}, "current_weighted_mean_free_path_nm": {"along a": 11.4, "along c": 12.7}}, "on_the_0_K_Fermi_surface": {"electron_phonon_coupling": 0.331, "transport_coupling": {"along a": 0.333, "along c": 0.313}, "log_mean_phonon_meV": 12.8, "squared_plasma_energy_eV2": {"along a": 26.4, "along c": 47.2}}}}, "mean_resistivity_at_295_K": {"range_across_methods_as_percent_of_their_mean": 13.0, "over_copper's_in_the_same_functional": {"r²SCAN": 5.88, "PBEsol": 5.96, "RPBE": 5.91}}, "convergence_in_r²SCAN_at_295_K": {"meshes": {"electrons": [20, 20, 20], "phonons": [4, 4, 4], "scattering": [16, 16, 16]}, "compared_with": {"electrons": [30, 30, 30], "phonons": [6, 6, 6], "scattering": [24, 24, 24]}, "largest_change_of_the_resistivity_along_an_axis_percent": 0.0}, "run_times": ["r²SCAN relaxation of the crystal, with a search for lower electronic states, in the DFT code (5 atoms): 368 s on 32 vCPUs (Intel Xeon).", "PBEsol relaxation of the crystal, with a search for lower electronic states, in the DFT code (5 atoms): 111 s on 32 vCPUs (AMD EPYC).", "RPBE relaxation of the crystal, with a search for lower electronic states, in the DFT code (5 atoms): 229 s on 32 vCPUs (Intel Xeon).", "r²SCAN phonons and phonon-limited resistivity, in the DFT code, 3 runs (5 atoms): 131 to 713 s each on one H100.", "PBEsol phonons and phonon-limited resistivity, in the DFT code, 2 runs (5 atoms): 72 to 97 s each on one H100.", "RPBE phonons and phonon-limited resistivity, in the DFT code, 2 runs (5 atoms): 87 to 101 s each on one H100."]}